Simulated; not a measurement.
{"formula": "Cs2AgCeBr6", "space_group": "Fm-3m", "property": "Bader charges", "method": {"name": "r²SCAN+U (U = 1 eV on Ce), with Bader's analysis of the density", "program": "our DFT code", "known_error": "In our tests on over 100 crystals, our DFT code's and VASP's mean charges of an element differed by 0.01 e in the median, and by about 0.3 e at most, in perchlorates, where our DFT code's match a calculation with all the electrons."}, "notes": ["A Bader charge is not an oxidation state: in a salt it's usually smaller, and in an alloy it also counts how the atoms share the space.", "Our own script averages the atoms' charges, and gives any maximum of the density on a bond between two like atoms of a non-metal or metalloid to those atoms.", "The remaining notes are on the crystal's structure and ground state.", "In our tests on UO₂, CeO₂ and CeF₃, the gap in r²SCAN+U was about 1 to 3 eV too narrow (against the measured gaps in Chen and Kaltsoyannis, J. Phys. Chem. C 126, 11426, 2022; Lukens et al., Chemical Science, 2023; and Itoh et al., Journal of Luminescence, 2009).", "r²SCAN+U can choose the wrong magnetic order, or give one to a crystal that really has none."], "caution": "The crystal's structure or ground state is in some doubt; see the notes after the results.", "structure": {"cell": {"a": 11.468}, "sites": [["Cs", "8c", 0.25, 0.25, 0.25], ["Ag", "4a", 0, 0, 0], ["Ce", "4b", 0.5, 0.5, 0.5], ["Br", "24e", 0.2477, 0, 0]], "relaxed_in": "r²SCAN+U (U = 1 eV on Ce)", "starting_structure": "a calculated one from the Materials Project"}, "values": {"mean_charges_e": {"Cs": 0.89, "Ag": 0.57, "Ce": 1.95, "Br": -0.71}, "mean_basin_volumes_Å3": {"Cs": 42.9, "Ag": 19.7, "Ce": 20.6, "Br": 41.4}}, "ground_state": {"method": "r²SCAN+U", "program": "our DFT code", "energy_above_hull_meV_per_atom": 6, "magnetic_order": "ferromagnetic", "kind_of_order_is_decided_in_this_method": false}, "notes_on_the_results": {"notes": ["The remaining notes are on the crystal's structure and ground state.", "The magnetic order is undecided, since the lowest states are too close to rank with confidence. The spins lie 8.1 Å or more apart and hardly couple, so they would be paramagnetic at all but the lowest temperatures."]}, "run_times": {"this_property": ["Our DFT code, r²SCAN+U single point with Bader charges (10 atoms, 128 k-points, spin-polarised): 62 s on 16 vCPUs (Intel Xeon)."]}}